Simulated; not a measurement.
{"material": "amorphous SiO₂/largely crystalline HfO₂ with an oxide layer of 75% Yb and 25% Mg", "family": "dipole layers between amorphous silica and largely crystalline hafnia", "design": {"dopant": "Mg", "codopant": "Yb", "share": 75}, "added_cations_1e14_per_cm2": {"Mg": 1.81, "Yb": 5.44}, "method": "Learned potentials made this structure. NEP89 quenched the two films, and PET-MAD relaxed them, and then, with every mass set to 25 u, melted the middle of the stack at 5000 K, held it at 3200 K for 4.5 ps, cooled it to 1400 K in 9 ps and then to 100 K, and relaxed it. r²SCAN in VASP at 420 eV (PAW, Γ point, dipole correction) then relaxed it for up to 12 steps, towards 0.12 eV/Å. Atoms tagged 0 stayed where the potentials put them, and those tagged 2 moved as one body. A threshold shift is the vacuum step of a blank, which is the same stack with a layer of HfO₂, less this stack's. The learned potential is poor for open 4f shells, so it melted Lu in place of Yb, and only the DFT relaxation tells the two apart. There Yb is trivalent, with its 4f electrons held in the core, so their levels are left out of the gap. Our DFT code has no PAW file of Eu, Gd or Yb with 4f in the core, so VASP calculated these cells. The undoped ones are our DFT code's.", "check_against_measurements": "This method missed its check: for six elements, differences between mean shifts were 0.32 V off, where 0.25 was allowed and predicting no change gives 0.44. That supports a large change's direction, and not its size. The other quantities are unchecked. No measured shift was compared for Yb.", "limits": "There is no silicon channel, gate metal or fixed charge, and the layer was put at the interface by hand. The potentials have no explicit long-range electrostatics. PET-MAD's energies favour large dipoles more than r²SCAN's do, so it probably exaggerates differences between layers. The slab's free faces can set its gap. The melt's height is fixed by an assumed volume for each oxide, which the added thickness mostly repeats.", "note": "This is one small glass. Its step scatters from glass to glass by 0.6 to 1.2 V, depending on the layer, so only the mean of many is a prediction. A state's shares are of its weight inside VASP's PAW spheres, and another division would give other shares.", "zero_of_the_shifts": "The blank only adds HfO₂ to HfO₂, which should shift nothing, yet its vacuum step lies 0.26 ± 0.05 V from that of the stack with no layer, for an unknown cause. So the zero of these shifts is unsure by about that much, and those from the blank were mostly more negative than the measured ones.", "threshold_shift_of_all_cells_V": {"mean": -0.277, "standard_error": 0.067, "cells": 126, "mean_from_the_stack_with_no_layer": -0.003}, "r2SCAN": {"vacuum_step_hafnia_less_silica_eV": -1.302, "slab_gap_eV": 3.835, "highest_filled_state_shares": {"O": 0.93, "Si": 0.0, "Hf": 0.01, "Yb": 0.04, "Mg": 0.01}, "lowest_empty_state_shares": {"O": 0.15, "Si": 0.0, "Hf": 0.85, "Yb": 0.0, "Mg": 0.0}, "threshold_shift_V": 0.157, "largest_force_left_eV_per_angstrom": 0.219, "dopants": {"Mg": {"effective_coordination_number": 3.36, "oxygen_bond_angstrom": 2.019, "share_of_its_oxygens_on_Si": 0.71, "share_of_its_oxygens_on_Hf": 0.29}, "Yb": {"effective_coordination_number": 5.28, "oxygen_bond_angstrom": 2.213, "share_of_its_oxygens_on_Si": 0.58, "share_of_its_oxygens_on_Hf": 0.54}}, "Si_O_Si_bridges": 39, "oxygens_on_one_Si": 18, "O_O_bonds": 0}, "structure_from_the_learned_potentials": {"cell_angstrom": [10.5, 10.5, 29.0], "elements": "O O O O O O O O O Si O O Si Si O Si Si Si O O O O O O O Si O O O O O Si O O O O O O O O O O Si Si Si O Si O O O Si O O O Si Si O O Si Si Si O Si O Si Si O O Si O Si Si O Hf O O Hf Hf Hf O O Hf Hf O O O O Hf O O O O Hf Hf Hf Hf Hf O O O O Hf Hf O O O Hf O Hf O O O Hf Hf O O Hf O O Hf O Hf O O O Hf Hf O O O O O O Hf O O O O O O O O O O O O Yb Yb O Yb O O O Mg Yb Yb O O O Mg Yb O O", "tags": "0110111011010100010100100010011100100001110011011111110100010000010011112111221212211112112211111122211222221222112122222212122111112212221211111111111111111111111", "positions_angstrom": [[2.528, 2.356, 7.848], [3.408, 8.951, 14.073], [9.69, 0.33, 10.648], [9.384, 2.866, 5.575], [2.511, 4.205, 12.408], [10.3, 5.159, 12.099], [7.582, 9.511, 12.215], [5.701, 1.542, 8.233], [4.095, 2.067, 10.543], [2.425, 8.27, 9.823], [9.777, 0.232, 5.845], [2.45, 7.226, 11.018], [1.121, 2.605, 8.622], [8.959, 9.929, 15.682], [4.651, 5.591, 5.305], [5.046, 5.304, 8.46], [5.757, 1.38, 6.62], [10.081, 9.515, 9.777], [10.267, 6.33, 7.661], [9.259, 2.828, 10.672], [6.161, 8.542, 7.963], [0.676, 4.146, 8.465], [2.105, 6.516, 14.231], [8.3, 8.687, 6.293], [2.06, 7.514, 8.446], [2.782, 2.344, 6.229], [5.248, 0.417, 14.611], [6.246, 7.569, 5.52], [6.214, 5.723, 7.428], [9.207, 8.336, 10.423], [1.197, 9.366, 9.928], [8.898, 5.504, 11.426], [2.756, 3.814, 5.541], [6.211, 10.37, 6.146], [6.728, 2.185, 10.565], [10.495, 1.789, 7.78], [9.468, 9.701, 8.299], [2.093, 6.323, 6.136], [4.251, 1.66, 6.007], [3.954, 8.929, 9.587], [1.224, 2.108, 10.16], [6.488, 8.072, 10.444], [6.706, 8.83, 6.466], [8.045, 3.649, 6.162], [3.522, 7.339, 14.245], [3.085, 0.17, 16.055], [3.29, 5.213, 6.124], [9.076, 8.893, 14.456], [0.251, 1.517, 12.567], [4.792, 6.551, 9.456], [3.679, 0.028, 14.503], [5.377, 4.042, 9.396], [8.012, 2.24, 12.944], [8.224, 6.866, 12.148], [1.117, 7.121, 7.175], [7.818, 2.907, 11.49], [1.428, 1.684, 5.581], [7.371, 4.934, 5.333], [9.78, 4.975, 8.427], [10.403, 1.759, 11.05], [6.162, 5.963, 5.822], [6.855, 2.518, 6.185], [9.676, 9.382, 6.729], [8.59, 4.231, 7.602], [10.389, 1.69, 6.149], [5.356, 8.137, 9.322], [3.717, 4.89, 7.654], [0.492, 8.458, 6.483], [5.56, 6.947, 16.563], [9.132, 5.516, 9.81], [5.373, 2.373, 9.671], [7.835, 8.253, 11.321], [3.573, 9.087, 23.695], [3.546, 4.244, 18.43], [8.812, 0.295, 18.282], [5.265, 5.699, 17.741], [1.824, 2.686, 23.264], [1.824, 7.935, 23.262], [0.2, 4.245, 18.2], [7.075, 6.646, 23.631], [5.164, 3.116, 17.957], [3.573, 5.271, 22.164], [5.324, 7.934, 23.263], [2.832, 1.08, 13.644], [7.627, 4.503, 11.697], [2.041, 2.975, 17.816], [6.978, 5.503, 19.886], [0.077, 0.022, 22.164], [8.862, 8.218, 18.063], [4.49, 6.661, 13.15], [0.071, 3.837, 23.688], [5.322, 9.402, 21.875], [1.875, 1.678, 19.599], [5.327, 1.657, 19.507], [5.346, 6.949, 19.606], [1.004, 4.931, 13.684], [6.989, 4.291, 17.892], [1.704, 8.328, 17.965], [0.074, 6.648, 23.631], [3.575, 1.397, 23.637], [1.824, 4.151, 21.873], [7.194, 9.49, 18.42], [0.074, 9.482, 18.406], [8.826, 9.406, 21.871], [1.826, 1.424, 21.683], [8.827, 6.676, 21.677], [8.824, 2.684, 23.257], [0.075, 9.089, 23.688], [8.904, 1.656, 19.652], [7.071, 3.835, 23.684], [5.32, 1.423, 21.677], [7.075, 1.396, 23.628], [8.846, 6.782, 19.529], [1.833, 6.99, 19.507], [5.324, 6.674, 21.679], [8.853, 5.236, 18.036], [5.322, 2.685, 23.258], [8.823, 4.154, 21.869], [8.829, 1.426, 21.675], [0.073, 5.27, 22.162], [1.826, 6.673, 21.679], [7.074, 0.019, 22.162], [0.121, 0.29, 20.087], [3.574, 3.838, 23.69], [1.866, 5.504, 18.057], [7.073, 5.271, 22.162], [3.574, 0.02, 22.168], [0.061, 5.506, 19.976], [7.052, 8.049, 19.862], [3.65, 8.033, 19.601], [0.089, 2.84, 19.659], [1.634, 0.426, 18.099], [1.827, 9.399, 21.871], [8.825, 7.938, 23.259], [7.012, 0.352, 20.069], [3.574, 6.646, 23.634], [0.074, 1.396, 23.634], [5.321, 4.152, 21.868], [3.674, 5.526, 19.997], [7.074, 9.087, 23.688], [7.236, 3.282, 16.207], [3.642, 0.358, 19.867], [0.832, 3.238, 14.758], [4.182, 7.122, 15.763], [5.566, 8.165, 17.709], [3.567, 2.87, 19.895], [9.099, 3.292, 15.034], [6.49, 1.169, 15.989], [10.42, 10.114, 16.367], [8.946, 0.276, 13.014], [7.489, 9.734, 16.384], [0.07, 8.005, 19.878], [9.593, 5.33, 14.654], [2.832, 2.208, 12.057], [1.316, 1.52, 16.092], [3.708, 5.708, 11.555], [5.589, 0.393, 17.909], [7.307, 2.805, 19.224], [6.913, 6.598, 15.839], [8.441, 6.938, 14.556], [3.464, 9.605, 17.955], [9.974, 2.839, 16.984], [8.64, 0.95, 15.06]]}, "structure_after_r2SCAN": {"cell_angstrom": [10.5, 10.5, 29.0], "elements": "O O O O O O O O O Si O O Si Si O Si Si Si O O O O O O O Si O O O O O Si O O O O O O O O O O Si Si Si O Si O O O Si O O O Si Si O O Si Si Si O Si O Si Si O O Si O Si Si O Hf O O Hf Hf Hf O O Hf Hf O O O O Hf O O O O Hf Hf Hf Hf Hf O O O O Hf Hf O O O Hf O Hf O O O Hf Hf O O Hf O O Hf O Hf O O O Hf Hf O O O O O O Hf O O O O O O O O O O O O Yb Yb O Yb O O O Mg Yb Yb O O O Mg Yb O O", "tags": "0110111011010100010100100010011100100001110011011111110100010000010011112111221212211112112211111122211222221222112122222212122111112212221211111111111111111111111", "positions_angstrom": [[2.528, 2.356, 7.848], [3.83, 8.948, 13.901], [9.809, 0.329, 10.682], [9.384, 2.866, 5.575], [2.697, 4.181, 12.344], [10.47, 5.106, 12.071], [7.614, 9.417, 12.267], [5.701, 1.542, 8.233], [4.187, 1.994, 10.627], [2.473, 8.247, 9.824], [9.777, 0.232, 5.845], [2.555, 7.194, 11.01], [1.121, 2.605, 8.622], [9.427, 9.844, 15.521], [4.651, 5.591, 5.305], [5.046, 5.304, 8.46], [5.757, 1.38, 6.62], [10.128, 9.513, 9.766], [10.267, 6.33, 7.661], [9.353, 2.817, 10.656], [6.161, 8.542, 7.963], [0.676, 4.146, 8.465], [2.446, 6.539, 14.122], [8.3, 8.687, 6.293], [2.06, 7.514, 8.446], [2.782, 2.344, 6.229], [5.631, 0.501, 14.375], [6.246, 7.569, 5.52], [6.214, 5.723, 7.428], [9.261, 8.352, 10.447], [1.24, 9.344, 9.929], [9.04, 5.438, 11.45], [2.756, 3.814, 5.541], [6.211, 10.37, 6.146], [6.824, 2.228, 10.489], [10.495, 1.789, 7.78], [9.468, 9.701, 8.299], [2.093, 6.323, 6.136], [4.251, 1.66, 6.007], [3.996, 8.923, 9.587], [1.307, 2.096, 10.137], [6.569, 8.0, 10.428], [6.706, 8.83, 6.466], [8.045, 3.649, 6.162], [3.884, 7.326, 14.105], [3.642, 0.051, 15.99], [3.29, 5.213, 6.124], [9.469, 8.846, 14.247], [0.405, 1.608, 12.577], [4.817, 6.562, 9.437], [4.093, -0.008, 14.411], [5.319, 4.047, 9.437], [8.112, 2.095, 12.884], [8.375, 6.814, 12.157], [1.117, 7.121, 7.175], [7.912, 2.855, 11.482], [1.428, 1.684, 5.581], [7.371, 4.934, 5.333], [9.78, 4.975, 8.427], [10.516, 1.784, 11.058], [6.162, 5.963, 5.822], [6.855, 2.518, 6.185], [9.676, 9.382, 6.729], [8.59, 4.231, 7.602], [10.389, 1.69, 6.149], [5.405, 8.137, 9.339], [3.717, 4.89, 7.654], [0.492, 8.458, 6.483], [5.978, 6.871, 16.379], [9.166, 5.498, 9.827], [5.404, 2.358, 9.684], [7.894, 8.186, 11.341], [4.077, 8.977, 23.454], [4.025, 4.112, 18.222], [9.314, 0.158, 18.078], [5.733, 5.6, 17.526], [2.328, 2.576, 23.024], [2.329, 7.825, 23.022], [0.686, 4.118, 17.985], [7.58, 6.536, 23.391], [5.673, 3.016, 17.784], [4.077, 5.161, 21.924], [5.828, 7.824, 23.023], [3.029, 1.065, 13.783], [7.769, 4.445, 11.769], [2.526, 2.852, 17.593], [7.453, 5.377, 19.663], [0.582, -0.089, 21.923], [9.354, 8.108, 17.852], [4.797, 6.625, 12.977], [0.576, 3.727, 23.448], [5.827, 9.291, 21.634], [2.363, 1.561, 19.375], [5.833, 1.551, 19.302], [5.833, 6.829, 19.394], [1.286, 4.973, 13.632], [7.471, 4.183, 17.747], [2.214, 8.214, 17.79], [0.579, 6.537, 23.39], [4.08, 1.287, 23.396], [2.329, 4.04, 21.632], [7.688, 9.378, 18.22], [0.578, 9.358, 18.197], [9.33, 9.295, 21.63], [2.33, 1.314, 21.442], [9.332, 6.566, 21.436], [9.328, 2.574, 23.017], [0.579, 8.978, 23.448], [9.426, 1.543, 19.411], [7.575, 3.725, 23.444], [5.825, 1.312, 21.436], [7.579, 1.285, 23.387], [9.349, 6.677, 19.303], [2.323, 6.855, 19.291], [5.828, 6.563, 21.439], [9.345, 5.116, 17.859], [5.826, 2.575, 23.018], [9.328, 4.044, 21.629], [9.334, 1.315, 21.434], [0.578, 5.16, 21.922], [2.331, 6.562, 21.439], [7.578, -0.091, 21.922], [0.612, 0.173, 19.867], [4.078, 3.728, 23.45], [2.358, 5.372, 17.861], [7.577, 5.16, 21.922], [4.078, -0.09, 21.928], [0.57, 5.389, 19.754], [7.551, 7.916, 19.636], [4.138, 7.888, 19.431], [0.598, 2.729, 19.454], [2.103, 0.307, 17.897], [2.331, 9.289, 21.63], [9.33, 7.827, 23.019], [7.514, 0.23, 19.849], [4.078, 6.536, 23.394], [0.579, 1.286, 23.394], [5.826, 4.042, 21.628], [4.18, 5.391, 19.778], [7.579, 8.976, 23.447], [7.728, 3.18, 16.07], [4.137, 0.246, 19.667], [1.299, 3.299, 14.71], [4.59, 7.099, 15.6], [6.021, 8.078, 17.538], [4.047, 2.744, 19.669], [9.57, 3.17, 14.909], [6.934, 1.112, 15.81], [10.908, 9.958, 16.17], [9.095, 0.164, 12.893], [7.934, 9.654, 16.193], [0.558, 7.875, 19.651], [9.962, 5.273, 14.621], [2.929, 2.196, 12.139], [1.845, 1.406, 15.872], [3.88, 5.665, 11.465], [6.086, 0.296, 17.723], [7.806, 2.678, 19.042], [7.321, 6.562, 15.629], [8.804, 6.884, 14.382], [3.975, 9.479, 17.834], [10.412, 2.67, 16.863], [9.107, 0.881, 14.944]]}, "run_times": ["melt and quench of 2 cells with the learned potential PET-MAD, 64 runs (163 atoms): 2,110 to 5,695 s each on 4 vCPUs (AMD EPYC, Intel Xeon).", "r²SCAN relaxation in VASP, 128 runs (163 atoms): 940 to 15,876 s each on 16 vCPUs (AMD EPYC, Intel Xeon).", "HSE06 single point in VASP, 4 runs (163 atoms): 1,570 to 2,206 s each on 16 vCPUs (AMD EPYC)."]}